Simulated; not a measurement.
{"formula": "Sc4TaN5", "space_group": "Immm", "property": "relaxed structure and formation energy", "method": {"name": "r²SCAN", "program": "dft", "known_error": "On compounds other than oxides and halides in our tests, it missed measured formation enthalpies by 0.06 eV per atom and volumes by 1.6% on average. Its competing phases and elements may have used one too. Put on one zero, their energies agreed within 0.13 meV per atom in nine of ten, but about one magnetic run in fifty ended in another state."}, "notes": ["A learned potential took the relaxation's first steps, and DFT finished it. No distortion of lower symmetry was looked for, except any that an order of spins or orbitals brings, so the crystal may be unstable against one.", "The values with spin–orbit coupling rest on a further run, with no atom moved. All the others leave it out.", "The hull is built from a list of measured and predicted phases of these elements, in the same method. Most of those were relaxed by a learned potential and then loosely by DFT, which in a few left the potential's cell as it was.", "In our tests the cohesive energies of 22 transition metals missed by 0.4 eV per atom on average, and a compound carries its elements' errors in proportion.", "The states at the Fermi level are averaged over about 0.1 eV.", "A label such as Sc1 counts that element's sites, in the structure's order.", "The formation energy is relative to hcp Sc (ferromagnetic in r²SCAN, unlike the real metal; the moments lower it by about 40 meV per atom), bcc Ta and N₂ molecules.", "Our list of phases has no other structure of this formula, so none was compared."], "structure": {"cell": {"a": 3.147, "b": 4.444, "c": 15.821}, "sites": [["Sc", "4i", 0, 0, 0.1995], ["Sc", "4i", 0, 0, 0.3991], ["Ta", "2a", 0, 0, 0], ["N", "2d", 0.5, 0, 0.5], ["N", "4j", 0.5, 0, 0.0966], ["N", "4j", 0.5, 0, 0.3001]], "relaxed_in": "r²SCAN", "before_relaxation": {"source": "a calculated one from the Alexandria database", "space_group": "Immm", "cell": {"a": 3.161, "b": 4.472, "c": 15.884}, "sites": [["Sc", "4i", 0, 0, 0.1997], ["Sc", "4i", 0, 0, 0.3991], ["Ta", "2a", 0, 0, 0], ["N", "2d", 0.5, 0, 0.5], ["N", "4j", 0.5, 0, 0.0965], ["N", "4j", 0.5, 0, 0.3001]]}}, "values": {"formation_energy_eV_per_atom": -2.027, "energy_above_hull_meV_per_atom": 37, "cohesive_energy_eV_per_atom": 6.83, "band_gap_eV": 0.0, "states_at_fermi_level_per_eV_per_atom": 0.17, "unenhanced_sommerfeld_coefficient_mJ_per_K2_per_mol_of_atoms": 0.41, "density_g_per_cm3": 6.47, "volume_Å3_per_atom": 11.07, "magnetic_order": "none", "formation_energy_with_spin_orbit_eV_per_atom": -2.025, "band_gap_with_spin_orbit_eV": 0.0, "states_at_fermi_level_with_spin_orbit_per_eV_per_atom": 0.17, "dimensions_of_bonding": 3, "is_polar": false, "nearest_neighbours_Å": {"Ta–N": 2.19, "Sc–N": 2.22}, "neighbours": {"Sc1": "6 N (2 at 2.22, 2 at 2.24 and 2 at 2.26 Å), 11 Sc (4 at 3.14, 2 at 3.15 and 5 at 3.16 Å) and 1 Ta at 3.16 Å [ScN₆ octahedron]", "Sc2": "6 N (4 at 2.22 and 2 at 2.24 Å), 8 Sc at 3.14 to 3.19 Å and 4 Ta at 3.16 Å [ScN₆ octahedron]", "Ta": "6 N (4 at 2.19 and 2 at 2.22 Å), 2 Ta at 3.15 Å and 10 Sc at 3.16 Å [TaN₆ octahedron]", "N1": "2 Ta at 2.22 Å and 4 Sc at 2.24 Å", "N2": "2 Ta at 2.19 Å and 4 Sc (2 at 2.22 and 2 at 2.26 Å)", "N3": "6 Sc (4 at 2.22 and 2 at 2.24 Å)"}, "lowest_mixture_of_other_formulas": [{"formula": "Sc9TaN10", "space_group": "P-1", "share_of_atoms": 0.75, "formation_energy_eV_per_atom": -2.13, "structure_is_from": "our own calculations"}, {"formula": "ScTaN2", "space_group": "P6_3/mmc", "share_of_atoms": 0.25, "formation_energy_eV_per_atom": -1.867, "structure_is_from": "the Materials Project"}], "energy_above_that_mixture_meV_per_atom": 37}, "notes_on_the_results": {"notes": ["No lower state came from starting with parallel or opposed spins."]}, "run_times": {"relaxation_and_ground_state": ["The learned potential PET-MAD, first guess at the structure, which DFT may not use (10 atoms): 13 s on 4 vCPUs (Intel Xeon).", "r²SCAN single point, 8 runs (10 atoms): from 8 s (336 k-points, light settings) to 18 s (972 k-points) on 4 vCPUs (AMD EPYC), summing to 95 s.", "r²SCAN single point, 4 runs (20 atoms, spin-polarised, light settings): from 11 s (168 k-points) to 17 s (240 k-points) on 16 vCPUs (AMD EPYC), summing to 56 s.", "r²SCAN relaxation, 2 runs (10 atoms): 8 s (336 k-points, 6 steps) and 11 s (972 k-points, 4 steps) on 16 vCPUs (AMD EPYC).", "r²SCAN single point with band energies (10 atoms, 400 k-points, bands at 340 k-points): 10 s on 16 vCPUs (AMD EPYC).", "r²SCAN single point with density of states (10 atoms, 200 k-points, 1,600-point k-mesh for the density of states): 7 s on 16 vCPUs (AMD EPYC).", "r²SCAN+SOC single point with density of states (10 atoms, 200 k-points, 1,600-point k-mesh for the density of states): 14 s on 16 vCPUs (AMD EPYC).", "Together these used 35 vCPU-minutes."]}}